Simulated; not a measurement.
{"property": "adsorption energy", "adsorbate": "SiF2", "adsorbate_name": "silicon difluoride", "adsorbate_formula": "F2Si", "surface": "bare W(110)", "series": ["Adsorption of SiF2 on the close-packed faces of bare metals, changing the metal", "Adsorption of SiF2 on the metals, nitrides and oxides that meet in selective deposition, changing the surface"], "definition": "The energy of the slab with one adsorbate, less those of the relaxed clean slab and the free adsorbate, so that a negative one means binding. It has no zero-point, thermal or spin–orbit term.", "method": "Plane-wave PAW DFT, with a dipole correction and Gaussian smearing of 0.2 eV, extrapolated to none. r²SCAN+rVV10 relaxed the slabs at a cutoff of 570 eV with a Γ-centred 3×3 mesh. rev-vdW-DF2 and vdW-DF2 each relaxed the lowest structure and its references again, with no search of its own (so a looser form may be lower in it) and with the slab scaled to its own lattice, at 510 eV (570 for vdW-DF2). The free adsorbate is in a box, at Γ with 0.01 eV of smearing. The DFT code's cutoffs are the middle of a smooth edge, and its single points have its search for lower electronic states. The slab's runs have no spin.", "slab": "The slab was cut from the bulk crystal, with 4 atomic layers. The lowest 2 are held at the bulk's places. Its cell has 64 W, and one adsorbate on one side, which is 0.88 per nm².", "search": "The learned potential PET-MAD with D3 and another learned potential proposed poses from 208 starts and 24 further moves. DFT took a few steps in 10 trials, and went on to relax 4. The search was for the whole molecule, and didn't look for its reactions, whose products may lie much lower. Starts were put in contact, so a barrier may lie between the gas and a structure here.", "known_errors": "Against 21 measured energies of atoms, CH₃, CO and NO on late transition metals, most at a higher coverage than ours, r²SCAN+rVV10 failed our check. It missed them by 0.55 eV on average (23% of their mean), always binding too strongly, and changes between like cases by 0.14 eV (38%). The other methods' errors in the energies were 20% in rev-vdW-DF2, 8% in vdW-DF2 and 8% in RPBE. For CO and NO alone r²SCAN+rVV10's error was 51%, and it put CO on another site on 4 of 5 metals where it is measured on top. None of those adsorbates had F or Si. Against the RPA on its own structures, on Cu, Ru, Mo and TiN, r²SCAN+rVV10 bound molecules more strongly by 0.42 eV on average (44%, in 38 cases), and atoms and radicals by 0.45 eV (12%, in 17). rev-vdW-DF2 did so by 21% and 13%. In 70 random cases, two searches that were at least as thorough as this one differed by over 0.05 eV in five (by up to 1.2 eV, or about 50%), and in a sixth only one of them found a minimum with the molecule whole. So a lower structure is missed in a few per cent or more. In 25 cases, 1.3 to 2 times the area moved the energy by 0.02 eV on average (1%), and 0.19 at most. On ten metallic faces two more held layers moved CO's and O's energies by 0.06 eV on average (2%), and by 0.13 at most.", "adsorption_energy_eV": {"r²SCAN+rVV10": -3.04, "rev-vdW-DF2": -2.49, "vdW-DF2": -1.67}, "agreement": "The 3 functionals agree on the sign. They span 1.37 eV, or 45% of r²SCAN+rVV10's value.", "in_r²SCAN+rVV10": {"geometry": {"about": "A bond here is a distance within 0.4 Å of the sum of two covalent radii, or 0.3 Å with H.", "binding": "Its Si is bonded to 4 W of the surface; 1 of its F is bonded to 1 W of the surface.", "bonds_to_the_surface": {"adsorbate Si (which had bonds to 2 F) to surface W": {"ang": [2.51, 2.51, 2.73, 3.04], "bond_index_ICOBI": [0.57, 0.57, 0.24, 0.21]}, "adsorbate F (which had bonds to 1 Si) to surface W": {"ang": [2.36], "bond_index_ICOBI": [0.17]}}, "height_of_its_lowest_Si_over_the_outermost_W_ang": 1.87, "its_most_changed_bonds_free_and_adsorbed_ang": {"Si–F": [[1.599, 1.7], [1.599, 1.593]]}, "angles_free_and_adsorbed_deg": {"at its bonded Si": [[100.6], [97.8]]}, "largest_move_in_the_slab_but_for_H_ang": {"W": 0.09}, "shortest_distance_to_its_periodic_images_ang": 9.21}, "parts_of_the_energy_eV": {"straining_the_slab": 0.15, "straining_the_adsorbate": 0.13, "joining_the_two_in_those_shapes": -3.32}, "rVV10's_term_within_the_whole_eV": -0.28, "bader_charges_e": {"net_on_the_adsorbate's_atoms": -0.44, "at_its_closest_bonds_before_and_after": {"adsorbate F (which had bonds to 1 Si)": [-0.88, -0.87], "adsorbate Si (which had bonds to 2 F)": [1.75, 1.31], "surface W": [-0.06, -0.04]}}, "dipole_of_the_free_adsorbate_debye": 0.97, "work_function_clean_and_covered_eV": [4.99, 5.36], "d_band_centre_of_the_clean_site_from_the_fermi_level_eV": {"W": 0.0}, "vibrations": {"about": "Harmonic and unscaled. The slab is fixed. Modes against the surface are rough, and those under 100 cm⁻¹ aren't listed.", "free_per_cm": [864, 845, 340], "adsorbed_per_cm": [887, 619, 367, 224, 200, 175, 150, 102], "change_of_zero_point_energy_on_adsorption_eV": 0.05}, "other_relaxed_structures": [{"binding": "Its Si is bonded to 3 W of the surface; 1 of its F is bonded to 1 W of the surface.", "closest_bonds": ["adsorbate Si (which had bonds to 2 F) to surface W, 2.45 Å", "adsorbate Si (which had bonds to 2 F) to surface W, 2.63 Å"], "energy_from_the_same_zero_eV": -3.01}], "structure": {"about": "In Å, from the slab's nearest atom, with z along the outward normal.", "cell_ang": [[10.951, 0.0, 0.0], [-3.65, 10.325, 0.0], [0.0, 0.0, 24.0]], "adsorbate": ["Si 1.69 -1.19 1.79", "F 0.37 -0.26 2.31", "F 2.25 -1.59 3.23"], "nearest_atoms_of_the_slab": ["W 0.00 0.00 0.00", "W 2.81 0.03 -0.09", "W 0.91 -2.66 -0.09", "W 3.67 -2.60 -0.03", "W -0.88 2.57 -0.08", "W -2.71 -0.02 -0.08", "W 1.85 2.57 -0.08", "W -1.81 -2.60 -0.08", "W 1.85 -1.31 -2.25", "W 5.52 -0.03 -0.08"]}}, "as_the_other_functionals_relaxed_it": {"rev-vdW-DF2": {"lattice_longer_by_percent": 0.3, "bond_from_its_Si_to_W_ang": 2.52}, "vdW-DF2": {"lattice_longer_by_percent": 2.7, "binding": "Its Si is bonded to 3 W of the surface; 1 of its F is bonded to 1 W of the surface.", "bond_from_its_Si_to_W_ang": 2.57}}, "orbital_levels_from_the_vacuum_eV": {"about": "An empty level within 1.2 eV of the vacuum is left out.", "r²SCAN+rVV10": {"free_adsorbate": {"highest_filled": -7.35, "lowest_empty": -2.88}}}, "runs_below": "They are those on the slab with its adsorbate, and any that ran out of memory. The references' had like inputs, and are left out with their warnings. The first steps were stopped after six on purpose, which the DFT code can call a failure.", "run_times": ["relaxations with a learned potential, and not DFT (67 atoms): 13 s on one shared H100.", "search for poses with the learned potential PET-MAD-S 1.6.0 and D3 (67 atoms): 392 s on 16 vCPUs (Intel Xeon).", "r²SCAN+rVV10 first steps from several poses in the DFT code, 3 runs (67 atoms): 696 to 1,528 s each on 8 vCPUs (AMD EPYC, Intel Xeon).", "r²SCAN+rVV10 relaxation, 4 runs (67 atoms): 151 to 391 s each on 8 vCPUs (AMD EPYC).", "r²SCAN+rVV10 forces at displaced structures, for vibrations, in the DFT code (67 atoms): 1,539 s on 8 vCPUs (AMD EPYC).", "r²SCAN+rVV10 single point, 2 runs (67 atoms): 635 to 1,113 s each on 8 vCPUs (Intel Xeon).", "rev-vdW-DF2 relaxation (67 atoms): 169 s on 8 vCPUs (AMD EPYC).", "rev-vdW-DF2 single point (67 atoms): 105 s on 8 vCPUs (AMD EPYC).", "vdW-DF2 relaxation (67 atoms): 316 s on 8 vCPUs (AMD EPYC).", "vdW-DF2 single point (67 atoms): 92 s on 8 vCPUs (AMD EPYC)."]}